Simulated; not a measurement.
{"formula": "La5CoBi2", "space_group": "Pbam", "property": "orbital make-up of the electronic states", "method": {"name": "r²SCAN+rVV10, with Löwdin's projections of the states", "program": "our DFT code", "known_error": "In our tests on 61 crystals, our DFT code and VASP agreed within 0.05 eV on a centre and 1 point on a share nine times in ten, but another choice of orbitals often changes a share by 10 to 60% of itself, and typically moves a centre by 0.1 eV, or by 0.3 for an early metal's d and 0.7 for a metal's p."}, "notes": ["Our DFT code projects the states on free atoms' orbitals, made orthogonal by Löwdin's method, and our own script averages over energy, so counts and shares are approximate.", "A shell's centre is the mean energy of the middle 80% of its filled states, over all its element's atoms, and its marks are the means around their 10% and 90% points. Its count includes its share of the bonds, so a formally empty shell has one too.", "Energies are from the Fermi level, and states are counted down to −12 eV, or −17 for La 5d, Bi 6s and Bi 6p. A shell may have gaps between its marks, so its centre is a mean and needn't be a level. Weight in a distant band can pull a mark far out, and the centre too.", "Densities of states are of both spins, and are converged to about 5%, except beside narrow peaks and in dips. Those at the Fermi level are averaged over about 0.1 eV, so beside a steep edge they take in its tail.", "The rest of the states lies in shells that aren't named, such as most elements' outer s, or in no orbital, as between the atoms. Most metals' empty p shells aren't projected on, so their neighbours' counts and shares take in part of that weight.", "The d shell of La is wide enough to take in part of the neighbours' states, so its weight in the filled states and at the Fermi level can be too high.", "The f shell of La is empty in the free atom, so its count is mixed in from other states, and its weight in the filled states and at the Fermi level depends much on the projection.", "These states are calculated without spin–orbit coupling, which would split Bi 6p."], "values": {"filled_shells": {"La 5d": {"electrons_per_atom": 2.2, "centre_eV": -1.66, "lower_mark_eV": -4.1, "upper_mark_eV": -0.2}, "La 4f": {"electrons_per_atom": 0.2, "centre_eV": -1.49, "lower_mark_eV": -2.7, "upper_mark_eV": -0.2}, "Co 3d": {"electrons_per_atom": 7.8, "centre_eV": -1.84, "lower_mark_eV": -2.3, "upper_mark_eV": -1.3}, "Bi 6s": {"electrons_per_atom": 1.6, "centre_eV": -10.91, "lower_mark_eV": -11.1, "upper_mark_eV": -10.8}, "Bi 6p": {"electrons_per_atom": 3.6, "centre_eV": -2.5, "lower_mark_eV": -3.4, "upper_mark_eV": -1.6}}, "states_at_the_fermi_level_per_eV_per_atom": 0.69, "mean_states_per_eV_per_atom_in_ranges_from_the_fermi_level": {"−1.5 to 0 eV": 0.74, "−0.3 to 0 eV": 0.82, "0 to 0.3 eV": 0.67, "0 to 1.5 eV": 1.07}, "shares_at_the_fermi_level_percent": {"La 5d": 73, "La 4f": 7, "Co 3d": 6, "Bi 6p": 4, "the rest": 10}, "states_at_the_fermi_level_per_eV_per_atom_of_its_element": {"La 5d": 0.8, "La 4f": 0.075, "Co 3d": 0.34, "Bi 6s": 0.006, "Bi 6p": 0.12}}, "structure": {"cell": {"a": 8.36, "b": 12.666, "c": 4.77}, "sites": [["La", "2a", 0, 0, 0], ["La", "4g", 0.1059, 0.3175, 0], ["La", "4h", 0.2029, 0.5568, 0.5], ["Co", "2c", 0, 0.5, 0], ["Bi", "4h", 0.095, 0.8221, 0.5]], "relaxed_in": "r²SCAN+rVV10", "starting_structure": "a calculated one from the Alexandria database"}, "ground_state": {"method": "r²SCAN+rVV10", "program": "our DFT code", "energy_above_hull_meV_per_atom": 0, "magnetic_order": "none"}, "notes_on_the_results": {"notes": ["Within 1.5 eV of the Fermi level the density of states, per eV and atom and averaged over about 0.1 eV, is highest (1.91) at the upper end of that range. Within 1.5 eV of the Fermi level it is lowest (0.18) at −0.90 eV."]}, "run_times": {"this_property": ["Our DFT code, r²SCAN+rVV10 single point with density of states (16 atoms, 120 k-points, 672-point k-mesh for the density of states): 1.9 min on 16 vCPUs (AMD EPYC)."]}}